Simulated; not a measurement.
{"formula": "BaMgF4", "space_group": "Cmcm", "property": "phonon spectrum", "method": {"name": "harmonic phonons by finite displacements in r²SCAN", "program": "Our DFT code for the forces and phonopy 4.13 for the interpolation, with our own scripts for the force constants and sums", "known_error": "In our tests of r²SCAN, 11 of 136 crystals with a measured structure had an imaginary mode, and in 7 crystals whose lowest mode was at 20i to 73i cm⁻¹, VASP's lay within 9 cm⁻¹ of it."}, "notes": ["The force constants are from frozen waves at 12 distinct wavevectors, on a superlattice that is at least 11 Å across.", "The LO–TO splitting is from Born charges and ε∞ found by perturbation theory in our DFT code with r²SCAN.", "The optical frequencies at Γ are without the shift of the longitudinal modes.", "The zone's boundary is listed only where a wave doubles the cell.", "The dispersion's lines are in the reciprocal axes of the conventional cell, and run from Γ up to the wave that doubles the primitive cell. A point with * is interpolated, which is least sure for the lowest branches, and can make a real mode imaginary. At ζ = 0 the longitudinal modes have their shift for that direction.", "A negative frequency is an imaginary one.", "Wavevectors q are in the reciprocal axes of the conventional cell. After ≡ comes the shortest equivalent one.", "The remaining notes are on the crystal's structure and ground state.", "A real form can lie above another if it is made at high pressure or temperature. DFT can also misrank two forms, as r²SCAN puts rutile above anatase, and hcp Co above bcc.", "The gap of a halide in r²SCAN is typically 25 to 35% too narrow, by our tests."], "caution": "Some of these results are doubtful; see the notes after them.", "values": {"has_imaginary_modes": true, "most_imaginary_frequency_cm-1": -72, "most_imaginary_at": "Γ", "highest_frequency_cm-1": 611, "optical_frequencies_at_gamma_cm-1": [-72, 80, 82, 82, 85, 100, 138, 161, 162, 166, 171, 195, 203, 208, 216, 223, 247, 275, 284, 285, 293, 299, 327, 332, 336, 349, 360, 370, 449, 499, 516, 551, 560], "highest_longitudinal_frequency_at_gamma_cm-1": 611, "frequencies_at_zone_boundary_cm-1": {"q = (1/2, 1/2, 0)": [-53, 42, 53, 62, 71, 80, 82, 102, 139, 146, 162, 170, 171, 193, 224, 224, 230, 247, 268, 268, 277, 284, 291, 298, 308, 309, 317, 354, 374, 375, 400, 461, 490, 504, 552, 562], "q = (1, 0, 0) ≡ (0, 1, 0)": [-51, 43, 48, 57, 63, 77, 93, 104, 122, 140, 162, 164, 169, 173, 183, 195, 209, 220, 232, 243, 284, 285, 289, 306, 307, 310, 322, 345, 363, 369, 383, 467, 488, 521, 555, 602], "q = (1/2, 1/2, 1/2)": [37, 37, 63, 63, 78, 78, 88, 88, 143, 143, 169, 169, 207, 207, 210, 210, 234, 234, 259, 259, 282, 282, 305, 305, 319, 319, 336, 336, 356, 356, 435, 435, 490, 490, 562, 562], "q = (1, 0, 1/2) ≡ (0, 1, 1/2)": [58, 58, 73, 73, 111, 111, 114, 114, 123, 123, 138, 138, 180, 180, 205, 205, 237, 237, 240, 240, 252, 252, 285, 285, 310, 310, 340, 340, 355, 355, 431, 431, 521, 521, 570, 570], "q = (0, 0, 1/2)": [59, 59, 75, 75, 96, 96, 115, 115, 123, 123, 125, 125, 180, 180, 203, 203, 237, 237, 238, 238, 253, 253, 286, 286, 324, 324, 339, 339, 355, 355, 439, 439, 497, 497, 585, 585]}, "dispersion_cm-1": {"(ζ, 0, 0)": {"ζ = 0": [-72, 0, 0, 0, 80, 82, 82, 85, 123, 138, 161, 162, 166, 171, 195, 203, 208, 218, 223, 275, 284, 285, 293, 299, 327, 332, 336, 345, 349, 370, 446, 449, 499, 516, 551, 560], "ζ = 1/2*": [-52, 41, 56, 56, 76, 81, 82, 99, 138, 146, 165, 167, 178, 188, 214, 225, 242, 247, 263, 268, 272, 292, 293, 297, 308, 309, 311, 364, 364, 374, 405, 460, 490, 505, 552, 562], "ζ = 1": [-51, 43, 48, 57, 63, 77, 93, 104, 122, 140, 162, 164, 169, 173, 183, 195, 209, 220, 232, 243, 284, 285, 289, 306, 307, 310, 322, 345, 363, 369, 383, 467, 488, 521, 555, 602]}, "(0, ζ, 0)": {"ζ = 0": [-72, 0, 0, 0, 82, 82, 85, 100, 138, 145, 161, 166, 171, 175, 195, 203, 208, 216, 223, 247, 275, 284, 285, 293, 312, 327, 336, 349, 360, 361, 370, 470, 499, 516, 551, 604], "ζ = 1/2*": [-63, 24, 28, 48, 74, 75, 88, 102, 137, 139, 163, 165, 168, 176, 188, 199, 209, 222, 225, 245, 280, 284, 285, 297, 311, 321, 329, 347, 361, 366, 376, 468, 494, 519, 553, 603], "ζ = 1": [-51, 43, 48, 57, 63, 77, 93, 104, 122, 140, 162, 164, 169, 173, 183, 195, 209, 220, 232, 243, 284, 285, 289, 306, 307, 310, 322, 345, 363, 369, 383, 467, 488, 521, 555, 602]}, "(0, 0, ζ)": {"ζ = 0": [-64, 0, 0, 0, 80, 82, 82, 85, 100, 161, 162, 166, 171, 174, 195, 208, 216, 223, 234, 247, 275, 284, 285, 299, 312, 327, 332, 336, 349, 360, 402, 449, 499, 516, 560, 611], "ζ = 1/4*": [26, 33, 48, 69, 80, 83, 84, 101, 103, 150, 153, 155, 172, 180, 194, 212, 217, 230, 231, 244, 265, 282, 285, 285, 320, 325, 334, 339, 351, 359, 419, 442, 506, 506, 563, 604], "ζ = 1/2": [59, 59, 75, 75, 96, 96, 115, 115, 123, 123, 125, 125, 180, 180, 203, 203, 237, 237, 238, 238, 253, 253, 286, 286, 324, 324, 339, 339, 355, 355, 439, 439, 497, 497, 585, 585]}}, "density_of_states": {"bin_width_cm-1": 40, "percent_of_modes": [1, 11, 11, 7, 8, 11, 10, 11, 10, 3, 3, 2, 5, 2, 4, 0], "percent_imaginary": 1.1}, "mean_frequency_cm-1": null, "zero_point_energy_meV_per_atom": null, "vibrational_entropy_J_per_K_mol_atoms": null, "isochoric_heat_capacity_J_per_K_mol_atoms": null}, "structure": {"cell": {"a": 4.153, "b": 14.263, "c": 5.751}, "sites": [["Ba", "4c", 0, 0.3563, 0.25], ["Mg", "4c", 0, 0.0914, 0.25], ["F", "4a", 0, 0, 0], ["F", "4c", 0, 0.5843, 0.25], ["F", "8f", 0, 0.1869, 0.0114]], "relaxed_in": "r²SCAN", "starting_structure": "a calculated one from the Materials Project"}, "ground_state": {"method": "r²SCAN", "program": "our DFT code", "energy_above_hull_meV_per_atom": 12, "magnetic_order": "none"}, "notes_on_the_results": {"notes": ["There are imaginary modes at 6 of the 12 wavevectors that were calculated. The lowest calculated mode is 72i cm⁻¹ at Γ. It has 90% of its kinetic energy on F. F moves furthest. So the crystal would distort at 0 K, unless zero-point motion prevents it. Heat can make such a structure stable, which harmonic phonons can't show.", "The sums over the modes don't count as values, since they need every mode to be real. With every imaginary mode, which is 1.1% of all, taken as a real one of the same size, the sums over the zone give a mean frequency of 252 cm⁻¹, a zero-point energy of 46.9 meV per atom, and at 298 K an entropy of 27.2 and a heat capacity of 21.5 J/(K·mol of atoms). The lowest gap in the spectrum runs from 470 to 488 cm⁻¹.", "The remaining notes are on the crystal's structure and ground state.", "Another structure of this formula, a measured one (COD 2104451) in space group Cmc2_1, lies 8 meV per atom below the crystal."]}, "run_times": {"this_property": ["Our DFT code, r²SCAN single point, 56 runs: from 8 s (12 atoms, 48 k-points) to 30 s (24 atoms, 24 k-points) on 4 vCPUs (AMD EPYC), summing to 21 min.", "Our DFT code, r²SCAN single point, 48 runs: from 12 s (36 atoms, 16 k-points) to 36 s (72 atoms, 8 k-points) on 16 vCPUs (AMD EPYC), summing to 18 min.", "Our DFT code, r²SCAN DFPT permittivity and Born charges with their ground state (12 atoms, 48 k-points, further k-points of its own for the field's response): 8 s on 16 vCPUs (AMD EPYC).", "phonopy, phonon spectrum and thermal properties from given force constants (12 atoms): 3 s on 4 vCPUs (AMD EPYC).", "phonopy, phonon density of states from given force constants (12 atoms): 2 s on 4 vCPUs (AMD EPYC).", "phonopy, phonon dispersion from given force constants (12 atoms): 2 s on 4 vCPUs (AMD EPYC).", "Together these used 6.1 vCPU-hours."]}}